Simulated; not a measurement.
{"formula": "YGaTeO6", "space_group": "P-31c", "property": "elastic stiffness", "method": {"name": "r²SCAN, from the stresses under strains of about 1% with the atoms relaxed, at 0 K", "program": "dft", "known_error": "In our tests of r²SCAN on semiconductors and insulators without moments, the bulk modulus was typically 6% from the measured one (167 crystals), and the shear modulus 4%, mostly too high (57)."}, "notes": ["The constants are the independent ones, in Voigt's notation, with x along a and y in the plane of a and b.", "The first three moduli are a polycrystal's, as Hill's means of Reuss's and Voigt's bounds, and they give the sound speeds and the Debye temperature. The hydrostatic bulk modulus is a single crystal's, in the limit of zero pressure. The minimum conductivity is Cahill's estimate of what vibrations alone would carry in the same solid fully disordered, at high temperature, and isn't the crystal's.", "An elastically stable crystal can still have unstable vibrations.", "The values leave out spin–orbit coupling.", "The remaining notes are on the crystal's structure and ground state.", "The gap in r²SCAN is typically 20 to 30% too narrow, by our tests."], "values": {"bulk_modulus_GPa": 161, "shear_modulus_GPa": 78.4, "young_modulus_GPa": 202, "poisson_ratio": 0.29, "elastically_stable": true, "elastic_constants_GPa": {"C11": 302, "C12": 134, "C13": 103, "C33": 204, "C44": 86.1, "C15": 26.9}, "density_g_per_cm3": 5.76, "hydrostatic_bulk_modulus_GPa": 157, "bulk_modulus_bounds_GPa": [157, 165], "shear_modulus_bounds_GPa": [74.5, 82.3], "universal_anisotropy_index": 0.58, "bulk_over_shear_modulus": 2.05, "young_moduli_along_x_y_z_GPa": [207, 207, 155], "linear_compressibilities_along_x_y_z_per_TPa": [1.49, 1.49, 3.4], "longitudinal_sound_speed_km_per_s": 6.79, "transverse_sound_speed_km_per_s": 3.69, "mean_sound_speed_km_per_s": 4.12, "debye_temperature_K": 532, "minimum_lattice_thermal_conductivity_W_per_m_K": 1.5}, "structure": {"cell": {"a": 5.101, "c": 9.781}, "sites": [["Y", "2b", 0, 0, 0], ["Ga", "2c", "1/3", "2/3", 0.25], ["Te", "2d", "2/3", "1/3", 0.25], ["O", "12i", 0.0085, 0.3665, 0.6402]], "relaxed_in": "r²SCAN", "starting_structure": "a calculated one from the Alexandria database"}, "ground_state": {"method": "r²SCAN", "program": "dft", "energy_above_hull_meV_per_atom": 0, "magnetic_order": "none"}, "run_times": {"this_property": ["r²SCAN relaxation in a fixed cell for the elastic constants, 5 runs (18 atoms, 108 k-points): from 7 s (1 step) to 18 s (5 steps) on 16 vCPUs (AMD EPYC), summing to 69 s."]}}